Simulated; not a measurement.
{"formula": "Si2(CN2)N2", "space_group": "Aea2", "property": "quasiparticle band gap", "method": {"name": "G₀W₀ from r²SCAN, without phonons or spin–orbit coupling", "program": "dft", "known_error": "In our tests on 11 crystals to which it gave over 7 eV, G₀W₀ from r²SCAN missed the measured band gap by 0.45 eV on average and by up to 0.9, and was too wide in all five oxides and too narrow in three of four fluorides."}, "notes": ["Those differ slightly, which adds to the error of any difference between the runs, and can by itself fail a check.", "Excitons absorb light below this gap: by some tens of meV in a covalent semiconductor, by up to several tenths of an eV in an oxide, and by 1 to 4 eV where molecular ions or separate groups, such as NO₂⁻ or VO₄³⁻, hold them.", "The DFT code gives the quasiparticle levels, and our own scripts extrapolate them in plane waves and k-points and interpolate them onto a denser mesh of k-points.", "Coordinates of k are in the reciprocal axes of the conventional cell."], "caution": "Some of these results are doubtful; see the notes after them.", "structure": {"cell": {"a": 5.469, "b": 13.925, "c": 4.85}, "sites": [["Si", "8b", 0.0971, 0.2023, 0], ["C", "4a", 0, 0, 0.0489], ["N", "8b", 0.0286, 0.0856, 0.0551], ["N", "8b", 0.1257, 0.2281, 0.6543]], "relaxed_in": "r²SCAN", "starting_structure": "a calculated one from the Materials Project"}, "values": {"band_gap_eV": 7.2, "gap_type": "direct, or nearly so", "valence_top_at": "Γ", "conduction_bottom_at": "Γ", "least_direct_gap_eV": 7.2, "numerical_error_eV": 0.08, "quasiparticle_weight_at_valence_top": 0.8, "quasiparticle_weight_at_conduction_bottom": 0.83, "gap_between_the_same_states_in_r²SCAN_eV": 4.97, "gap_between_the_same_states_with_bare_exchange_eV": 13.3}, "ground_state": {"method": "r²SCAN", "program": "dft", "energy_above_hull_meV_per_atom": 85, "band_gap_eV": 4.93, "magnetic_order": "none"}, "notes_on_the_results": {"notes": ["Other k-points, in another valley or along a flat band, lie so near an edge in energy that whether the gap is direct is too close to tell. Taken at face value, the valence band is about as high at a point near k = (0.3, 1, 0) as at Γ, and the conduction band is 0.01 eV higher at a point near k = (0.27, 0, 0) than at Γ.", "In r²SCAN the valence-band top is at a point near k = (0.3, 1, 0), where G₀W₀'s band is too near its own top to tell which is higher.", "On 36 k-points, with the screening and the empty bands cut off at 100 eV, G₀W₀'s gap is an unconverged 6.79 eV. Extrapolating the mesh, from 24 and 36 points, changes that by 0.00 eV. Extrapolating the basis, by runs with harder PAW files and cutoffs of up to 260 eV on a coarser mesh, and by a remainder that is fitted to higher cutoffs in small cells, changes it by +0.40 eV. The numerical error is about ±0.08 eV, mostly from the basis."]}, "run_times": {"this_property": ["G₀W₀@r²SCAN quasiparticle energies with their ground state, 3 runs (14 atoms, 451 bands, 100 eV screening cutoff): from 12 s (2×2×2 k-mesh) to 50 s (36 k-points) on 4 vCPUs (AMD EPYC), summing to 99 s.", "G₀W₀@r²SCAN quasiparticle energies with their ground state, 2 runs (14 atoms, 2×2×2 k-mesh): 89 s (483 bands, 105 eV screening cutoff) and 5.0 min (921 bands, 165 eV screening cutoff) on 4 vCPUs (AMD EPYC).", "G₀W₀@r²SCAN quasiparticle energies with their ground state (14 atoms, 2×2×2 k-mesh, 1,790 bands, 260 eV screening cutoff): 7.9 min on 16 vCPUs (AMD EPYC).", "r²SCAN single point with band energies (14 atoms, 75 k-points, bands at 13 k-points): 8 s on 4 vCPUs (AMD EPYC).", "Together these used 2.7 vCPU-hours."]}}